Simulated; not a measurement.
{"material": "amorphous SiO₂/largely crystalline HfO₂ with an oxide layer of 75% Ge and 25% Ca", "family": "dipole layers between amorphous silica and largely crystalline hafnia", "design": {"dopant": "Ge", "codopant": "Ca", "share": 25}, "added_cations_1e14_per_cm2": {"Ca": 1.81, "Ge": 5.44}, "method": "Learned potentials made this structure. NEP89 quenched the two films, and PET-MAD relaxed them, and then, with every mass set to 25 u, melted the middle of the stack at 5000 K, held it at 3200 K for 4.5 ps, cooled it to 1400 K in 9 ps and then to 100 K, and relaxed it. r²SCAN at 500 eV (PAW, Γ point, dipole correction) then relaxed it for up to 12 steps, towards 0.12 eV/Å. Atoms tagged 0 stayed where the potentials put them, and those tagged 2 moved as one body. The undoped stacks' and crystalline oxides' values were calculated beforehand in the DFT code, with the same PAW files. A threshold shift is the vacuum step of a blank, which is the same stack with a layer of HfO₂, less this stack's.", "check_against_measurements": "This method missed its check: for six elements, differences between mean shifts were 0.32 V off, where 0.25 was allowed and predicting no change gives 0.44. That supports a large change's direction, and not its size. The other quantities are unchecked. No measured shift was compared for Ca. No measured shift was compared for Ge.", "limits": "There is no silicon channel, gate metal or fixed charge, and the layer was put at the interface by hand. The potentials have no explicit long-range electrostatics. PET-MAD's energies favour large dipoles more than r²SCAN's do, so it probably exaggerates differences between layers. The slab's free faces can set its gap. The melt's height is fixed by an assumed volume for each oxide, which the added thickness mostly repeats.", "note": "This is one small glass. Its step scatters from glass to glass by 0.6 to 1.2 V, depending on the layer, so only the mean of many is a prediction. A state's shares are as the DFT code divides it among the atoms, and another division would give other shares.", "zero_of_the_shifts": "The blank only adds HfO₂ to HfO₂, which should shift nothing, yet its vacuum step lies 0.26 ± 0.05 V from that of the stack with no layer, for an unknown cause. So the zero of these shifts is unsure by about that much, and those from the blank were mostly more negative than the measured ones. This layer's mean shift is negative from the blank and positive from the stack with no layer, so the calculation doesn't show which way it moves a threshold.", "threshold_shift_of_all_cells_V": {"mean": -0.26, "standard_error": 0.087, "cells": 128, "mean_from_the_stack_with_no_layer": 0.005}, "r2SCAN": {"vacuum_step_hafnia_less_silica_eV": -1.547, "slab_gap_eV": 3.885, "highest_filled_state_shares": {"O": 0.95, "Si": 0.03, "Hf": 0.0, "Ca": 0.01, "Ge": 0.0}, "lowest_empty_state_shares": {"O": 0.53, "Si": 0.01, "Hf": 0.21, "Ca": 0.0, "Ge": 0.25}, "threshold_shift_V": -0.275, "largest_force_left_eV_per_angstrom": 0.098, "dopants": {"Ca": {"effective_coordination_number": 5.37, "oxygen_bond_angstrom": 2.385, "share_of_its_oxygens_on_Si": 0.5, "share_of_its_oxygens_on_Hf": 0.58}, "Ge": {"effective_coordination_number": 3.95, "oxygen_bond_angstrom": 1.752, "share_of_its_oxygens_on_Si": 0.32, "share_of_its_oxygens_on_Hf": 0.59}}, "Si_O_Si_bridges": 42, "oxygens_on_one_Si": 12, "O_O_bonds": 0}, "structure_from_the_learned_potentials": {"cell_angstrom": [10.5, 10.5, 28.0], "elements": "O O Si O O O O O O Si Si Si Si O O Si O Si O O O Si Si O O Si O O Si O O O O Si O Si Si O O Si O O O O O O O O Si O O O Si O O O O Si Si Si Si O Si Si O O O O O Si O O Hf O O Hf O Hf Hf O O O Hf Hf O O Hf O Hf O Hf O O O Hf O Hf O O O O O Hf O O O O O O O O O O O O O O O O Hf O O Hf Hf O O O Hf O O Hf Hf O O O Hf O O Hf Hf O Hf Hf Hf O Ca Ge O O O Ge Ge O Ca Ge O O O O O O O O Ge O Ge", "tags": "1100100101001000111011101110101010011110011010010110010101100001001110102121212121212111222222121111122122221112111121111112112222112222122121221111111111111111111111", "positions_angstrom": [[8.491, 2.642, 12.251], [4.155, 8.434, 9.622], [0.344, 5.976, 5.957], [9.718, 9.804, 5.145], [4.59, 2.475, 10.19], [4.152, 6.838, 7.644], [7.251, 0.693, 5.03], [7.863, 5.667, 11.477], [0.529, 8.757, 7.264], [6.607, 10.072, 11.11], [0.458, 9.596, 8.636], [3.5, 6.407, 6.217], [2.96, 5.654, 11.844], [6.832, 5.11, 6.507], [0.654, 3.058, 7.688], [5.507, 4.121, 6.375], [6.701, 10.346, 9.519], [9.47, 9.256, 11.062], [7.919, 5.666, 8.866], [6.113, 8.684, 7.649], [2.165, 2.142, 9.782], [5.616, 3.465, 9.433], [6.982, 5.883, 10.151], [4.323, 5.068, 5.76], [7.949, 9.306, 11.532], [1.387, 7.923, 11.071], [2.693, 5.626, 13.481], [5.189, 3.599, 7.883], [0.749, 2.124, 9.007], [5.562, 2.706, 5.503], [3.427, 6.889, 15.537], [8.28, 10.356, 7.233], [3.18, 1.368, 12.083], [6.818, 10.139, 7.916], [4.544, 0.043, 5.113], [3.195, 2.53, 10.947], [10.479, 0.576, 13.311], [5.385, 9.173, 11.71], [9.537, 9.467, 9.463], [5.759, 1.071, 5.666], [3.595, 9.379, 7.264], [4.292, 6.596, 11.672], [7.025, 2.867, 10.045], [9.48, 6.137, 6.886], [6.082, 3.404, 12.626], [8.721, 3.647, 7.237], [3.735, 7.748, 5.255], [1.453, 8.842, 9.707], [0.486, 8.895, 5.63], [10.276, 10.443, 11.825], [6.377, 7.369, 10.219], [1.92, 6.02, 6.434], [4.563, 8.34, 8.068], [6.533, 2.834, 15.418], [1.916, 9.595, 5.185], [5.649, 4.968, 10.009], [0.292, 7.362, 5.06], [4.967, 7.839, 10.879], [3.699, 5.459, 14.826], [8.717, 0.44, 5.761], [3.476, 9.358, 5.635], [0.119, 4.393, 5.478], [10.071, 3.192, 6.472], [7.019, 2.485, 11.645], [9.642, 1.796, 5.76], [0.574, 0.648, 8.26], [2.165, 8.491, 12.316], [10.212, 7.813, 11.412], [3.082, 4.273, 15.708], [8.234, 5.179, 7.374], [6.506, 0.976, 11.869], [5.866, 0.78, 7.263], [6.76, 6.067, 21.444], [4.573, 0.881, 17.03], [5.011, 7.18, 21.153], [8.972, 6.187, 12.986], [6.759, 4.694, 22.916], [5.079, 4.672, 18.879], [1.512, 3.403, 22.544], [10.274, 8.655, 18.963], [3.262, 4.694, 22.915], [6.706, 0.432, 19.316], [8.511, 8.653, 22.54], [2.986, 2.312, 16.746], [1.514, 9.908, 20.957], [9.31, 0.228, 14.328], [10.337, 7.329, 17.316], [10.269, 3.357, 19.209], [3.26, 6.067, 21.441], [3.26, 9.944, 22.916], [10.261, 0.82, 21.44], [10.261, 4.696, 22.916], [3.261, 2.253, 22.97], [6.761, 7.503, 22.969], [10.287, 2.013, 17.771], [1.512, 4.658, 20.96], [8.102, 9.203, 15.062], [10.284, 5.865, 19.198], [6.829, 7.737, 15.745], [3.84, 9.815, 14.392], [1.511, 0.901, 17.342], [8.509, 4.658, 20.961], [8.511, 3.403, 22.543], [5.238, 6.234, 17.554], [10.261, 2.255, 22.968], [3.26, 7.503, 22.966], [5.011, 1.932, 21.153], [10.261, 7.506, 22.968], [1.544, 6.018, 17.436], [4.639, 8.887, 17.01], [6.688, 3.442, 18.222], [8.509, 9.908, 20.956], [8.379, 6.333, 17.517], [10.208, 0.623, 19.257], [6.829, 8.514, 18.561], [3.255, 0.601, 19.354], [8.51, 7.183, 21.152], [1.617, 8.539, 17.093], [6.831, 5.665, 19.433], [1.548, 9.806, 18.777], [3.274, 8.605, 19.084], [8.38, 1.137, 17.322], [8.59, 4.74, 18.826], [6.76, 0.817, 21.443], [0.038, 6.796, 15.33], [3.296, 5.827, 19.276], [10.26, 9.946, 22.909], [1.512, 8.653, 22.54], [5.01, 9.905, 20.959], [1.512, 1.935, 21.153], [8.462, 9.844, 18.735], [1.54, 4.565, 18.802], [5.012, 4.656, 20.958], [6.762, 2.253, 22.969], [6.762, 9.944, 22.915], [5.011, 8.651, 22.542], [8.577, 7.952, 13.644], [8.511, 1.934, 21.152], [3.26, 0.818, 21.444], [3.258, 7.249, 17.572], [1.51, 7.183, 21.151], [4.883, 10.026, 18.823], [10.26, 6.068, 21.444], [5.012, 3.402, 22.542], [1.827, 6.34, 10.902], [0.802, 4.701, 15.151], [6.531, 4.109, 14.166], [9.034, 9.012, 16.85], [0.434, 2.144, 13.055], [3.255, 1.91, 14.827], [7.467, 2.614, 16.863], [2.956, 0.689, 13.668], [8.972, 3.583, 16.969], [1.855, 8.207, 14.485], [10.096, 3.171, 11.878], [10.237, 2.709, 10.174], [5.24, 5.23, 14.452], [8.024, 4.978, 14.228], [2.994, 4.064, 11.463], [10.437, 4.74, 12.591], [1.362, 10.499, 13.982], [6.502, 10.406, 15.173], [3.493, 3.448, 18.392], [6.781, 7.2, 17.36], [1.172, 3.367, 17.078], [4.926, 10.116, 15.764]]}, "structure_after_r2SCAN": {"cell_angstrom": [10.5, 10.5, 28.0], "elements": "O O Si O O O O O O Si Si Si Si O O Si O Si O O O Si Si O O Si O O Si O O O O Si O Si Si O O Si O O O O O O O O Si O O O Si O O O O Si Si Si Si O Si Si O O O O O Si O O Hf O O Hf O Hf Hf O O O Hf Hf O O Hf O Hf O Hf O O O Hf O Hf O O O O O Hf O O O O O O O O O O O O O O O O Hf O O Hf Hf O O O Hf O O Hf Hf O O O Hf O O Hf Hf O Hf Hf Hf O Ca Ge O O O Ge Ge O Ca Ge O O O O O O O O Ge O Ge", "tags": "1100100101001000111011101110101010011110011010010110010101100001001110102121212121212111222222121111122122221112111121111112112222112222122121221111111111111111111111", "positions_angstrom": [[8.593, 2.737, 12.167], [4.191, 8.442, 9.625], [0.344, 5.976, 5.957], [9.718, 9.804, 5.145], [4.75, 2.453, 10.156], [4.152, 6.838, 7.644], [7.251, 0.693, 5.03], [8.049, 5.828, 11.522], [0.529, 8.757, 7.264], [6.669, 10.077, 11.097], [0.458, 9.596, 8.636], [3.5, 6.407, 6.217], [3.075, 5.627, 11.718], [6.832, 5.11, 6.507], [0.654, 3.058, 7.688], [5.507, 4.121, 6.375], [6.737, 10.35, 9.509], [9.509, 9.251, 11.061], [7.997, 5.671, 8.877], [6.113, 8.684, 7.649], [2.308, 2.121, 9.574], [5.737, 3.468, 9.399], [7.123, 5.92, 10.215], [4.323, 5.068, 5.76], [7.985, 9.251, 11.515], [1.51, 7.952, 10.989], [2.892, 5.405, 13.362], [5.189, 3.599, 7.883], [0.836, 2.11, 8.959], [5.562, 2.706, 5.503], [3.537, 7.006, 15.194], [8.28, 10.356, 7.233], [3.18, 1.427, 11.937], [6.818, 10.139, 7.916], [4.544, 0.043, 5.113], [3.287, 2.542, 10.774], [10.466, 0.73, 13.19], [5.442, 9.195, 11.701], [9.555, 9.425, 9.454], [5.759, 1.071, 5.666], [3.595, 9.379, 7.264], [4.384, 6.592, 11.63], [7.164, 2.824, 9.918], [9.48, 6.137, 6.886], [6.191, 3.486, 12.425], [8.721, 3.647, 7.237], [3.735, 7.748, 5.255], [1.522, 8.883, 9.644], [0.486, 8.895, 5.63], [10.226, 10.546, 11.74], [6.435, 7.377, 10.197], [1.92, 6.02, 6.434], [4.563, 8.34, 8.068], [6.57, 2.879, 15.087], [1.916, 9.595, 5.185], [5.818, 4.944, 10.043], [0.292, 7.362, 5.06], [5.038, 7.86, 10.867], [3.958, 5.531, 14.674], [8.717, 0.44, 5.761], [3.476, 9.358, 5.635], [0.119, 4.393, 5.478], [10.071, 3.192, 6.472], [7.137, 2.5, 11.53], [9.642, 1.796, 5.76], [0.574, 0.648, 8.26], [2.339, 8.53, 12.185], [10.36, 7.864, 11.387], [3.602, 4.413, 15.792], [8.234, 5.179, 7.374], [6.67, 0.996, 11.837], [5.866, 0.78, 7.263], [6.818, 6.144, 21.031], [4.716, 1.036, 16.657], [5.069, 7.257, 20.74], [9.257, 6.324, 13.106], [6.817, 4.771, 22.503], [5.097, 4.744, 18.455], [1.571, 3.48, 22.131], [10.353, 8.655, 18.598], [3.32, 4.771, 22.502], [6.766, 0.512, 18.923], [8.57, 8.73, 22.127], [3.088, 2.351, 16.604], [1.572, 9.985, 20.544], [9.3, 0.579, 14.248], [10.396, 7.313, 16.971], [10.343, 3.411, 18.827], [3.318, 6.144, 21.028], [3.319, 10.021, 22.503], [10.319, 0.897, 21.027], [10.319, 4.773, 22.504], [3.319, 2.33, 22.558], [6.819, 7.58, 22.556], [10.325, 2.082, 17.38], [1.571, 4.735, 20.547], [8.19, 9.425, 14.8], [10.29, 5.929, 18.766], [6.877, 7.942, 15.368], [3.789, 10.083, 14.198], [1.559, 0.953, 16.998], [8.567, 4.735, 20.548], [8.57, 3.48, 22.131], [5.315, 6.36, 17.174], [10.319, 2.332, 22.555], [3.318, 7.58, 22.554], [5.069, 2.009, 20.74], [10.319, 7.583, 22.555], [1.619, 6.11, 17.086], [4.692, 9.019, 16.655], [6.596, 3.422, 17.861], [8.568, 9.985, 20.543], [8.409, 6.391, 17.094], [10.258, 0.668, 18.849], [6.907, 8.582, 18.181], [3.328, 0.709, 18.92], [8.569, 7.26, 20.739], [1.64, 8.587, 16.688], [6.863, 5.696, 19.018], [1.58, 9.851, 18.374], [3.31, 8.699, 18.703], [8.399, 1.124, 16.962], [8.61, 4.792, 18.42], [6.819, 0.894, 21.03], [0.106, 6.56, 14.888], [3.372, 5.933, 18.874], [10.318, 10.023, 22.497], [1.57, 8.73, 22.127], [5.069, 9.982, 20.546], [1.571, 2.012, 20.74], [8.526, 9.894, 18.365], [1.594, 4.62, 18.417], [5.07, 4.733, 20.545], [6.82, 2.33, 22.556], [6.82, 10.021, 22.502], [5.07, 8.728, 22.129], [9.013, 8.216, 13.559], [8.569, 2.011, 20.739], [3.319, 0.894, 21.031], [3.327, 7.327, 17.217], [1.569, 7.26, 20.738], [4.953, 10.124, 18.442], [10.318, 6.145, 21.031], [5.07, 3.479, 22.129], [1.928, 6.366, 10.832], [1.137, 4.471, 14.627], [6.697, 4.222, 13.924], [9.145, 9.05, 16.511], [0.522, 2.266, 12.946], [2.884, 2.249, 14.612], [7.43, 2.577, 16.55], [2.834, 0.908, 13.536], [8.92, 3.575, 16.695], [1.875, 8.31, 14.281], [10.176, 3.29, 11.763], [10.379, 2.728, 10.131], [5.478, 5.431, 14.189], [8.187, 5.044, 14.169], [3.052, 4.085, 11.213], [10.601, 4.827, 12.457], [1.314, 10.558, 13.821], [6.541, 10.579, 14.77], [3.412, 3.477, 18.29], [6.841, 7.298, 16.946], [1.239, 3.436, 16.694], [5.021, 10.234, 15.419]]}, "run_times": ["melt and quench of 2 cells with the learned potential PET-MAD, 64 runs (166 atoms): 2,285 to 4,811 s each on 4 vCPUs (AMD EPYC, Intel Xeon).", "r²SCAN relaxation, 128 runs (166 atoms): 95 to 694 s each on 16 vCPUs (AMD EPYC, Intel Xeon).", "HSE06 single point, 4 runs (166 atoms): 393 to 558 s each on 16 vCPUs (AMD EPYC)."]}